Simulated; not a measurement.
{"formula": "SrCu4As2", "space_group": "R-3m", "property": "electric field gradients and quadrupole couplings", "method": {"name": "r²SCAN", "program": "dft", "known_error": "In our tests on 74 crystals, 83 quadrupole couplings of various elements lay typically 10% from the measured ones, and within 25% four times in five, though small ones can be far off."}, "notes": ["The gradients are for atoms at rest. Vzz is the tensor's principal value of largest size. A coupling is the size of eQVzz/h, for the isotope's tabulated quadrupole moment Q (Stone, IAEA, INDC(NDS)-0833, 2021). A site's number counts its element's sites in the structure's order."], "caution": "Some of these results are doubtful; see the notes after them.", "values": {"sites": {"Sr": {"Vzz_1e21_V_per_m2": -2.55, "asymmetry": 0.0, "isotope": "87Sr", "quadrupole_coupling_size_MHz": 18.8, "highest_NQR_line_MHz": 3.13}, "Cu1": {"Vzz_1e21_V_per_m2": 0.31, "asymmetry": 0.0, "Vzz_axis": "along c (towards a neighbouring As)", "isotope": "63Cu", "quadrupole_coupling_size_MHz": 1.65, "highest_NQR_line_MHz": 0.827}, "Cu2": {"Vzz_1e21_V_per_m2": 4.16, "asymmetry": 0.0, "Vzz_axis": "along c", "isotope": "63Cu", "quadrupole_coupling_size_MHz": 22.1, "highest_NQR_line_MHz": 11.1}, "As": {"Vzz_1e21_V_per_m2": 0.1, "asymmetry": 0.0, "isotope": "75As", "quadrupole_coupling_size_MHz": 0.769, "highest_NQR_line_MHz": 0.384}}}, "structure": {"cell": {"a": 4.159, "c": 23.598}, "sites": [["Sr", "3a", 0, 0, 0], ["Cu", "6c", 0, 0, 0.1447], ["Cu", "6c", 0, 0, 0.4412], ["As", "6c", 0, 0, 0.2476]], "relaxed_in": "r²SCAN", "starting_structure": "a measured one from the Crystallography Open Database"}, "ground_state": {"method": "r²SCAN", "program": "dft", "energy_above_hull_meV_per_atom": 28, "magnetic_order": "none"}, "notes_on_the_results": {"notes": ["By Löwdin's projections, Cu1's d orbitals hold 9.81 electrons, and dxy + dx²−y² − (dxz + dyz)/2 − dz² is +0.03, with z along the axis of Vzz; Cu2's d orbitals hold 9.78 electrons, and dxy + dx²−y² − (dxz + dyz)/2 − dz² is −0.04, with z along the axis of Vzz. These counts move charge from anions to cations, so they compare only between sites with like neighbours, and to about 0.03 electron. A positive imbalance makes Vzz more positive, but uneven p orbitals, which aren't counted, often outweigh it.", "At Sr and As, a coarser mesh of k-points may change the gradient by up to a quarter, or by 0.04 × 10²¹ V/m² where it is small."]}, "run_times": {"this_property": ["r²SCAN single point with electric field gradients (7 atoms, 4,000 k-points): 25 s on 16 vCPUs (AMD EPYC).", "r²SCAN single point with electric field gradients (7 atoms, 1,728 k-points): 39 s on 4 vCPUs (AMD EPYC).", "r²SCAN single point (7 atoms, 864 k-points): 36 s on 4 vCPUs (AMD EPYC).", "Together these used 12 vCPU-minutes."]}}